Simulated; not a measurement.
{"formula": "La4Bi2O9", "space_group": "P1", "property": "point defect", "of": {"defect": "F on O's site", "site": ["O", "1a", 0.1668, 0.598, 0.5796]}, "method": {"name": "HSE06 supercell at one k-point, with the atoms held where r²SCAN left them after a search in PBEsol, and corrected for its size", "program": "VASP 6.6.1, with our DFT code for the band gap and the permittivities, and pydefect 0.10.1 for the correction"}, "notes": ["Only the nearest neighbours are listed, so longer bonds may be left out.", "In such a compound of Bi, HSE06's gap may be too wide as well as too narrow, and the levels' depths err with it.", "The remaining notes are on the crystal's structure and ground state.", "With spin–orbit coupling a gap in r²SCAN is usually too narrow, so it needn't be nearer the real one than the gap without."], "caution": "Some of these results are doubtful; see the notes after them.", "values": {"host_band_gap_eV": 3.61, "stable_charges": [1, -1], "transition_levels": [{"charges": "+1/-1", "above_valence_band_eV": 2.55, "below_conduction_band_eV": 1.06}]}, "structure": {"cell": {"a": 5.815, "b": 5.842, "c": 9.325, "alpha": 108.78, "beta": 93.94, "gamma": 92.45}, "sites": [["La", "1a", 0, 0, 0], ["La", "1a", 0.0092, 0.3597, 0.723], ["La", "1a", 0.0465, 0.6783, 0.3611], ["La", "1a", 0.5638, 0.4941, 0.0176], ["Bi", "1a", 0.4609, 0.8434, 0.7441], ["Bi", "1a", 0.6219, 0.0811, 0.3179], ["O", "1a", 0.1668, 0.598, 0.5796], ["O", "1a", 0.2702, 0.1703, 0.8591], ["O", "1a", 0.2928, 0.7077, 0.9003], ["O", "1a", 0.3832, 0.7468, 0.2599], ["O", "1a", 0.7608, 0.6578, 0.844], ["O", "1a", 0.7666, 0.1747, 0.8648], ["O", "1a", 0.8241, 0.8332, 0.1748], ["O", "1a", 0.837, 0.3302, 0.2028], ["O", "1a", 0.8519, 0.0498, 0.4926]], "relaxed_in": "r²SCAN", "starting_structure": "a calculated one from the Materials Project"}, "ground_state": {"method": "r²SCAN", "program": "our DFT code", "energy_above_hull_meV_per_atom": 96, "magnetic_order": "none"}, "notes_on_the_results": {"notes": ["Charges from +1 to −1 were calculated, in a supercell of 60 atoms whose images lie 10.6 Å apart. There, at one mean-value k-point, away from Γ, VASP relaxed 14 defect structures with PBEsol, and then, with r²SCAN, the best at each charge that the defect held. A relaxation stops, often at its first step in the second functional, once it is predicted to gain under 4 meV more in the first or 8 meV in the second, and that gain is counted. One that runs out of steps may have up to 50 meV left. The size correction (after Kumagai and Oba) uses a static permittivity of 11 to 25 by axis. Of three sites it is on the one that is lowest at a charge of +1, by 0.72 and 0.93 eV in PBEsol. Its other charges were started only there, and on another site its levels may differ. Of the nine sites that O has, only three were calculated.", "VASP then ran HSE06 on four of the defect's structures and on the perfect cell, with the atoms held. Those are the states that were stable in r²SCAN or might become so, and the hybrid hasn't tested any other charge. The valence-band top is the perfect cell's highest level, moved by r²SCAN's step from its k-point to the true top, and the gap of 3.6 eV is HSE06's by our DFT code. These values leave out spin–orbit coupling, which narrows the ground state's gap by 0.13 eV.", "As the Fermi level rises through the gap, the defect's charge goes from +1 to −1. (+1/−1) lies 2.55 eV above the valence-band top and 1.06 eV below the conduction-band bottom. It takes more than one electron at once (negative U), and there the charge 0 lies 0.45 eV higher.", "Counting from the valence-band top, the study from r²SCAN's energies, in the same gap, has (+1/−1) at 2.43 eV.", "At a charge of +1, it has 2 La at 2.37 to 2.47 Å and 1 Bi at 2.79 Å, where O had 2 La at 2.30 to 2.41 Å and 1 Bi at 2.31 Å, and lies 0.3 Å off the site. At a charge of −1, it has 2 La at 2.47 Å, 1 O at 2.99 Å and 1 Bi at 3.00 Å, where O had 2 La at 2.30 to 2.41 Å and 1 Bi at 2.31 Å, and lies 0.8 Å off the site, and one O atom has moved 2.0 Å off its site.", "Much of the conduction-band bottom lies on La, whose 4f levels r²SCAN misplaces, so the defect's levels are less sure than usual.", "The remaining notes are on the crystal's structure and ground state.", "The crystal's relaxation moved far from the starting structure.", "Without spin–orbit coupling, a wide gap in r²SCAN of an oxide of Bi is typically within about 10% of the measured edge of absorption."], "on_the_method": {"known_error": "Twenty donors' levels were 0.13 eV from measured ones on average, but the eight deeper than 0.1 eV were 0.3 off and the worst 1.2."}}, "run_times": {"this_property": ["Our DFT code, r²SCAN single point (15 atoms, 36 k-points): 20 s on 4 vCPUs (Intel Xeon 6975P-C).", "Our DFT code, HSE06 single point with band energies (15 atoms, 36 k-points, bands at 3 k-points): 2.9 min on 16 vCPUs (AMD EPYC).", "Our DFT code, r²SCAN single point with band energies (15 atoms, 75 k-points, bands at 4 k-points): 68 s on 4 vCPUs (Intel Xeon Platinum 8124M).", "Our DFT code, r²SCAN DFPT Γ-point phonons, permittivity and Born charges with their ground state (15 atoms, 36 k-points, further k-points of its own for the field's response): 65 s on 16 vCPUs (AMD EPYC).", "pydefect, finite-size charge corrections, 22 runs: 2 to 4 s each on 4 vCPUs, summing to 52 s.", "Its runs, timed or not, include those on the perfect crystal, and the semilocal search for the defect's structures."]}}